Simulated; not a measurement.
{"formula": "ZnGaAlS4", "space_group": "I-4", "property": "orbital make-up of the electronic states", "method": {"name": "r²SCAN, with Löwdin's projections of the states", "program": "our DFT code", "known_error": "In our tests on 61 crystals, our DFT code and VASP agreed within 0.05 eV on a centre and 1 point on a share nine times in ten, but another choice of orbitals often changes a share by 10 to 60% of itself, and typically moves a centre by 0.1 eV, or by 0.3 for an early metal's d and 0.7 for a metal's p."}, "notes": ["Our DFT code projects the states on free atoms' orbitals, made orthogonal by Löwdin's method, and our own script averages over energy, so counts and shares are approximate.", "A shell's centre is the mean energy of the middle 80% of its filled states, over all its element's atoms, and its marks are the means around their 10% and 90% points. Its count includes its share of the bonds, so a formally empty shell has one too.", "In our tests against measurement (in arXiv:1505.05245 and arXiv:2007.11150), r²SCAN put the d states of Zn and Cd 1.6 to 3.2 eV too high.", "Energies are from the valence-band top, and states are counted down to −17 eV. A shell may have gaps between its marks, so its centre is a mean and needn't be a level. Weight in a distant band can pull a mark far out, and the centre too.", "The shares of the highest filled and the lowest empty state are means over any states that are degenerate with them. Those within 0.3 eV can differ, since a flatter band nearby can outweigh that state.", "The remaining notes are on the crystal's structure and ground state.", "The gap in r²SCAN is typically 20 to 30% too narrow, by our tests."], "caution": "Some of these results are doubtful; see the notes after them.", "values": {"filled_shells": {"Zn 3d": {"electrons_per_atom": 10.0, "centre_eV": -5.88, "lower_mark_eV": -6.2, "upper_mark_eV": -5.0}, "Ga 4s": {"electrons_per_atom": 0.9, "centre_eV": -7.37, "lower_mark_eV": -13.1, "upper_mark_eV": -4.2}, "Ga 4p": {"electrons_per_atom": 1.7, "centre_eV": null, "lower_mark_eV": null, "upper_mark_eV": -1.6}, "Al 3p": {"electrons_per_atom": 1.6, "centre_eV": null, "lower_mark_eV": null, "upper_mark_eV": -1.6}, "S 3p": {"electrons_per_atom": 4.8, "centre_eV": -2.18, "lower_mark_eV": -5.2, "upper_mark_eV": -0.4}}, "shares_within_0.3_eV_of_the_valence_band_top_percent": {"S 3p": 93, "Zn 3d": 2, "Al 3p": 1, "the rest": 3}, "shares_within_0.3_eV_of_the_conduction_band_bottom_percent": {"S 3p": 19, "Ga 4s": 19, "Al 3p": 12, "Ga 4p": 8, "the rest": 42}, "shares_of_the_highest_filled_state_percent": {"S 3p": 94, "Zn 3d": 3, "the rest": 3}, "shares_of_the_lowest_empty_state_percent": {"Ga 4s": 17, "S 3p": 14, "the rest": 69}}, "structure": {"cell": {"a": 5.311, "c": 10.383}, "sites": [["Zn", "2a", 0, 0, 0], ["Ga", "2c", 0, 0.5, 0.25], ["Al", "2b", 0, 0, 0.5], ["S", "8g", 0.2406, 0.2466, 0.6284]], "relaxed_in": "r²SCAN", "starting_structure": "a calculated one from the Materials Project"}, "ground_state": {"method": "r²SCAN", "program": "our DFT code", "energy_above_hull_meV_per_atom": 3, "magnetic_order": "none"}, "notes_on_the_results": {"notes": ["Part of Ga 4p lies far down, among the s bands, which pull its lower mark down to −12.4 eV, and can pull its centre too, which comes out at −5.85 eV, so neither is given as a value.", "Part of Al 3p lies far down, among the s bands, which pull its lower mark down to −12.6 eV, and can pull its centre too, which comes out at −6.18 eV, so neither is given as a value.", "The rest of the states lies in shells that aren't named, such as most elements' outer s, or in no orbital, as between the atoms. At the conduction-band bottom it is so large that the named shells are a poor description. Most metals' empty p shells aren't projected on, so their neighbours' counts and shares take in part of that weight."]}, "run_times": {"this_property": ["Our DFT code, r²SCAN single point with density of states (7 atoms, 6×6×6 k-mesh, 12×12×12 k-mesh for the density of states): 11 s on 16 vCPUs (AMD EPYC)."]}}